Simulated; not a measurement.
{"formula": "GeO2", "space_group": "P4_2/mnm", "property": "the elastic constants, and the bulk, shear and Young's moduli", "method": {"name": "small strains, starting from the crystal as relaxed in revTPSS", "program": "VASP 6.6.1", "run_in": "revTPSS", "as_run": ["VASP strained the relaxed crystal, in revTPSS."], "by_quantity": ["bulk modulus: revTPSS, Hill's mean"], "in_general": "The cell is strained slightly along each independent direction, its atoms are relaxed, and the elastic constants are read from the stresses, in the ground state's own method and magnetic order. The moduli are Hill's means for a dense polycrystal at 0 K. They say how a perfect crystal gives at first, and nothing of when it yields or breaks. Our DFT code, VASP or ABINIT gives the forces and stresses, and our own scripts fit the constants to them. Outside our DFT code they also relax the atoms, and they correct VASP's stress for its cutoff."}, "notes": ["VASP strained the relaxed crystal, in revTPSS."], "values": {"bulk_modulus_in_GPa": 235, "shear_modulus_in_GPa": 134, "Young's_modulus_in_GPa": 338}, "structure": {"cell": {"a": 4.439, "c": 2.896}, "sites": [["Ge", "2a", 0, 0, 0], ["O", "4f", 0.306, 0.306, 0]], "relaxed_in": "revTPSS", "starting_structure": "a measured one from the Crystallography Open Database"}, "notes_on_the_results": {"notes": ["Elastic constants in GPa (atoms relaxed under strains of about 1%, x along a and y in the plane of a and b): C₁₁ = 297, C₁₂ = 179, C₁₃ = 171, C₃₃ = 543, C₄₄ = 146, C₆₆ = 249.", "A polycrystal, by Hill's mean: bulk modulus 235 GPa, shear modulus 134 GPa, Young's modulus 338 GPa, Poisson's ratio 0.26."]}, "run_times": {"this_calculation": ["The learned potential PET-OMat, finite-difference Hessian to precondition DFT's relaxation, 5 runs (6 atoms): 9 to 11 s each on 4 vCPUs (AMD EPYC), summing to 50 s.", "VASP, revTPSS relaxation in a fixed cell for the elastic constants, 2 runs (6 atoms, 300 k-points, 4 steps): 2.0 to 2.5 min each on 16 vCPUs (AMD EPYC).", "VASP, revTPSS relaxation in a fixed cell for the elastic constants, 3 runs (6 atoms, 300 k-points): from 82 s (1 step) to 2.5 min (2 steps) on 4 vCPUs (AMD EPYC), summing to 6.3 min.", "Together these used 1.7 vCPU-hours."]}}